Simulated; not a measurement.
{"formula": "ZrNb2Ru3", "space_group": "P4/mmm", "property": "magnetic ground state among collinear orders", "method": {"name": "r²SCAN", "program": "dft", "known_error": "On metals with no moment on V to Ni or in an f shell in our tests, it told rightly whether a magnet has a net moment or is an antiferromagnet in 4 of 7, gave moments to 7 of 18 that have no magnetic order, and made weak magnets' moments several times too large. Its competing phases and elements may have used any of our builds. Put on one zero, their energies agreed within 0.13 meV per atom in nine of ten, but about one magnetic run in fifty ended in another state."}, "notes": ["The moments are spins alone, and a site's is that within a sphere whose radius is about 0.4 of its atom's shortest bond.", "A label such as Ru1 counts that element's sites, in the structure's order.", "The polarisation is averaged over about 0.1 eV."], "caution": "Some of these results are doubtful; see the notes after them.", "values": {"magnetic_order": "ferromagnetic", "kind_of_order_is_decided_in_this_method": true, "net_moment_μB_per_formula_unit": 0.87, "magnetisation_T": 0.1, "site_moments_μB": {"Zr": -0.04, "Ru1": 0.43, "Ru2": 0.26}, "spin_polarisation_at_fermi_level_percent": 53, "list_of_orders": [{"order": "parallel spins", "energy_meV_per_magnetic_atom": 0}, {"order": "spins opposed in all of the Ru1–Ru2 pairs at 3.14 Å, none of the Ru1–Ru1 pairs at 3.18 Å and none at 4.49 Å", "energy_meV_per_magnetic_atom": 8.9}, {"order": "another order (0.4 μB on only 1/3 of the Ru)", "energy_meV_per_magnetic_atom": 9.5}]}, "structure": {"cell": {"a": 3.175, "c": 9.707}, "sites": [["Zr", "1a", 0, 0, 0], ["Nb", "2g", 0, 0, 0.3366], ["Ru", "1d", 0.5, 0.5, 0.5], ["Ru", "2h", 0.5, 0.5, 0.1766]], "relaxed_in": "r²SCAN", "starting_structure": "a calculated one from the Alexandria database"}, "ground_state": {"method": "r²SCAN", "program": "dft", "energy_above_hull_meV_per_atom": 72}, "notes_on_the_results": {"notes": ["By their coarse meshes of k-points, the list's energies can be several meV off.", "DFT often gives a metal weak moments that the real one lacks, so this one's may not be real.", "This is the lowest state found from 14 collinear starts. The list's distances and energies, per Ru, are from rougher runs with fewer k-points, on the structure relaxed from parallel spins. The list leaves out further states, from +10.6 up.", "The ground state leaves out spin–orbit coupling, which is strong on Ru, and can change or remove the moments, and with them the order and any gap."]}}